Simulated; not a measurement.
{"material": "amorphous Si₀.₆Ta₀.₄O₁.₆N₀.₄ on monolayer WS₂", "family": "amorphous insulators on monolayer channels", "design": {"channel": "WS2", "host": "Si", "guest": "Ta", "share": 0.4, "nitrogen": 0.2}, "what": "one periodic stack of amorphous Si₀.₆Ta₀.₄O₁.₆N₀.₄ and monolayer WS₂, with two interfaces", "formula": "Ta16W12H8N16O68S24Si24", "method": "A stack is periodic, with one perfect trigonal prismatic sheet of 12 formula units between the two faces of a film of the insulator. The film was melted and quenched alone by the learned potential PET-MAD, with every mass set to 25 u, and four hydrogens on each face, which extra anions balance (two H₂O in an oxide). Restraints kept it within 21 Å, the anions apart, and each hydrogen on an anion near its face. That potential, with D3's dispersion, laid the sheet on the film and set the stack's height. Then r²SCAN+rVV10 relaxed its atoms for up to about eight steps at Γ, and r²SCAN at one other k-point lined up the sheet and the film's middle by the potentials at their atoms. The insulator's edges are medians over 6 cells of the glass alone, which PET-MAD quenched and r²SCAN relaxed. They are from PBE0 with 1/ε∞ of exact exchange, in one snapshot of PET-MAD's zero-point and 300 K vibrations. The sheet is cut from the 2H crystal, as r²SCAN+rVV10 relaxes that. Its edges are the free sheet's in HSE06, each moved as spin–orbit coupling moves r²SCAN's. The code is our DFT code, but for the crystal, the spin–orbit shifts and the glass's ε∞, which are VASP's.", "check_against_measurements": {"summary": "This method failed its check, against 20 barriers for holes by photoemission on MoS₂ and WS₂ of one or more layers. A change of insulator was 1.31 eV off (root mean square), where 0.5 was allowed and predicting no change gives 1.28. The values were 1.0 eV off, and the worst, one each of TiO₂ and ZnO, 2.5 eV. Three changes of channel on silica were 0.95 eV off, against 0.57. Six conduction edges by internal photoemission were from 0.4 eV too low to 1.4 eV too high. These figures are from before hydrogen was tethered to the anions in the melt. The channel's gap, which the barrier for electrons subtracts, is unchecked, as are the density, the permittivity and the bonds.", "properties": {}}, "caveats": ["The barriers rest on the dipoles of the film's faces, which the potential and the assumed amount of hydrogen set, and the standard errors leave that out. The potential feels no long-range field, and nothing keeps a film unpolarised. So a stack's barriers are for the film's middle, between faces whose own can differ by 2 eV. An insulator that is grown on a sheet may meet it quite differently, and its screening of the sheet's gap isn't included.", "A stack has a gap if r²SCAN gives it over 0.3 eV at its one k-point. The others are averaged in, and the mean is unsound if they are the majority.", "By our own rule, a cell is partly crystallised if its cations' strongest Bragg peak is over half a perfect crystal's. Glassy ones have 0.15 to 0.4 of it, and some lie between.", "The hybrid's gaps of these glasses can miss those of real films by about 2 eV either way. Silica's is 9.9 eV against a measured 8.9 (Afanas'ev and Stesmans, 2000).", "The quick quench leaves defects in some films, such as molecules of water, or silicon with under four anions."], "against_photoemission": "This very pair wasn't compared. In the check's SiO₂ on monolayer WS₂, the barrier for holes is 0.97 eV above one group's measured value. In the check's SiO₂ on multilayer WS₂, the insulator's conduction edge over the channel's valence edge is 0.59 eV above one group's measured value, and the barrier for holes is 0.85 eV above one group's measured value. Nitrogen moves the valence edge, and this design may miss by another amount.", "this_stack": {"electron_barrier_ev": 1.743, "hole_barrier_ev": 1.631, "r2scan_gap_at_one_k_point_ev": 1.473}, "mean_of_all_stacks": {"electron_barrier_ev": 1.044, "hole_barrier_ev": 2.334, "percent_with_a_gap": 81.25}, "partly_crystallised": false, "strongest_bragg_peak_of_the_cations": 0.236, "closest_pair_across_without_hydrogen": {"atoms": "S–O", "angstrom": 3.09}, "hydrogens_on_no_anion": 0, "oxygens_with_two_or_more_hydrogens": 1, "silicons_with_under_four_anions": 0, "quench_ps": 13.8, "structure_from_learned_potential": {"lattice_angstrom": [[10.97, 0.0, 0.0], [-5.485, 9.5, 0.0], [0.0, 0.0, 27.163]], "sites_fractional": [["W", 0.1678, 0.6867, 0.062], ["S", 0.8346, 0.3541, 0.0045], ["S", 0.8349, 0.353, 0.1197], ["W", 0.3343, 0.0193, 0.0617], ["S", 0.9985, 0.6864, 0.0062], ["S", 0.0004, 0.6876, 0.1196], ["W", 0.1675, 0.1866, 0.0614], ["S", 0.8349, 0.8533, 0.0038], ["S", 0.8332, 0.8535, 0.1192], ["W", 0.3335, 0.5193, 0.061], ["S", 0.0011, 0.1873, 0.004], ["S", 0.0012, 0.1872, 0.1189], ["W", 0.5007, 0.8542, 0.0611], ["S", 0.1668, 0.5206, 0.0039], ["S", 0.1684, 0.5206, 0.1187], ["W", 0.5006, 0.353, 0.0615], ["S", 0.1673, 0.0189, 0.0043], ["S", 0.1686, 0.0213, 0.1191], ["W", 0.6683, 0.6863, 0.0611], ["S", 0.3341, 0.353, 0.0037], ["S", 0.3338, 0.354, 0.1188], ["W", 0.8343, 0.0199, 0.0615], ["S", 0.5007, 0.6864, 0.0036], ["S", 0.5016, 0.6875, 0.1173], ["W", 0.6681, 0.1868, 0.0617], ["S", 0.3327, 0.8525, 0.004], ["S", 0.3343, 0.853, 0.1192], ["W", 0.8319, 0.5185, 0.0625], ["S", 0.5009, 0.1858, 0.0042], ["S", 0.5011, 0.1866, 0.119], ["W", 0.0001, 0.8546, 0.0622], ["S", 0.6676, 0.5189, 0.004], ["S", 0.6654, 0.5196, 0.1195], ["W", 0.0012, 0.3537, 0.0617], ["S", 0.668, 0.0205, 0.0039], ["S", 0.6675, 0.0198, 0.119], ["O", 0.7123, 0.4333, 0.7911], ["Si", 0.4069, 0.5595, 0.2711], ["Si", 0.5347, 0.9411, 0.5157], ["O", 0.3109, 0.821, 0.3293], ["O", 0.757, 0.6134, 0.3422], ["Ta", 0.732, 0.9156, 0.4263], ["N", 0.6971, 0.9181, 0.7664], ["N", 0.7324, 0.9265, 0.6033], ["O", 0.8212, 0.6186, 0.2404], ["O", 0.0513, 0.255, 0.389], ["Ta", 0.4993, 0.8683, 0.3272], ["O", 0.3236, 0.1701, 0.6567], ["O", 0.9779, 0.2364, 0.3], ["O", 0.6179, 0.8779, 0.4837], ["N", 0.6431, 0.6089, 0.8536], ["O", 0.1778, 0.8039, 0.4086], ["O", 0.1244, 0.1361, 0.5254], ["N", 0.6339, 0.5818, 0.5278], ["Ta", 0.7743, 0.6321, 0.8064], ["O", 0.3698, 0.1348, 0.232], ["O", 0.8198, 0.4609, 0.6062], ["O", 0.5715, 0.9062, 0.3909], ["Ta", 0.4938, 0.1653, 0.2836], ["O", 0.5573, 0.1799, 0.422], ["Ta", 0.1973, 0.098, 0.2712], ["O", 0.829, 0.4644, 0.5041], ["Si", 0.4669, 0.488, 0.627], ["O", 0.7063, 0.7387, 0.4149], ["N", 0.6553, 0.4616, 0.424], ["Si", 0.7808, 0.5594, 0.6417], ["O", 0.2476, 0.4528, 0.2937], ["Ta", 0.8656, 0.0964, 0.6437], ["Si", 0.6652, 0.3261, 0.3937], ["N", 0.8344, 0.7299, 0.6232], ["O", 0.3442, 0.3591, 0.5918], ["O", 0.1501, 0.4009, 0.764], ["Si", 0.2308, 0.5644, 0.7821], ["O", 0.2392, 0.8329, 0.829], ["O", 0.1207, 0.6859, 0.9092], ["O", 0.4855, 0.9479, 0.7619], ["O", 0.1219, 0.5675, 0.3619], ["Ta", 0.0866, 0.6614, 0.6866], ["N", 0.6586, 0.3255, 0.2412], ["O", 0.153, 0.5668, 0.8327], ["O", 0.4973, 0.2504, 0.5065], ["O", 0.0727, 0.0718, 0.3247], ["Si", 0.7592, 0.6278, 0.4014], ["O", 0.826, 0.0137, 0.363], ["O", 0.4749, 0.9971, 0.642], ["Si", 0.0664, 0.7921, 0.4502], ["O", 0.9096, 0.036, 0.4559], ["O", 0.2995, 0.9957, 0.7242], ["Si", 0.9428, 0.4192, 0.6057], ["N", 0.4932, 0.7142, 0.3015], ["Si", 0.9616, 0.8806, 0.6536], ["O", 0.051, 0.468, 0.4638], ["O", 0.9576, 0.6572, 0.832], ["Si", 0.0926, 0.2467, 0.7406], ["N", 0.6276, 0.6353, 0.7599], ["O", 0.2556, 0.0131, 0.5853], ["O", 0.6929, 0.198, 0.7565], ["O", 0.6419, 0.1157, 0.5111], ["O", 0.5548, 0.0352, 0.2854], ["Ta", 0.2921, 0.9644, 0.6512], ["N", 0.6969, 0.0391, 0.6813], ["Si", 0.9776, 0.1371, 0.3455], ["O", 0.5188, 0.6505, 0.6108], ["O", 0.5079, 0.7598, 0.6951], ["Ta", 0.6755, 0.4955, 0.2863], ["Ta", 0.016, 0.7331, 0.2521], ["O", 0.3909, 0.3964, 0.8184], ["O", 0.0451, 0.4948, 0.6522], ["N", 0.0841, 0.8396, 0.6712], ["Si", 0.1096, 0.3367, 0.2637], ["Si", 0.1077, 0.6807, 0.8497], ["Si", 0.1622, 0.7299, 0.3568], ["N", 0.031, 0.0456, 0.6234], ["O", 0.2583, 0.7669, 0.6503], ["O", 0.3341, 0.1228, 0.3227], ["Si", 0.5199, 0.1296, 0.4798], ["O", 0.6111, 0.32, 0.3342], ["Si", 0.9985, 0.5362, 0.5069], ["Ta", 0.3483, 0.9852, 0.7874], ["O", 0.048, 0.7363, 0.3199], ["Ta", 0.7328, 0.7588, 0.5684], ["O", 0.2292, 0.2223, 0.7373], ["Ta", 0.5516, 0.8676, 0.6348], ["O", 0.4113, 0.9593, 0.4845], ["O", 0.1786, 0.6494, 0.7437], ["N", 0.4128, 0.6427, 0.789], ["O", 0.4826, 0.1681, 0.8101], ["O", 0.8748, 0.578, 0.6911], ["N", 0.8815, 0.8674, 0.5283], ["O", 0.114, 0.6673, 0.224], ["O", 0.6099, 0.4752, 0.6352], ["Si", 0.5088, 0.563, 0.8111], ["N", 0.5106, 0.4828, 0.2723], ["O", 0.4788, 0.8579, 0.5659], ["Si", 0.3698, 0.2828, 0.7026], ["O", 0.1851, 0.0338, 0.8086], ["Si", 0.5601, 0.7445, 0.7497], ["O", 0.8855, 0.9246, 0.6988], ["O", 0.5076, 0.2905, 0.7276], ["O", 0.393, 0.432, 0.6816], ["Ta", 0.0104, 0.4023, 0.3995], ["O", 0.9794, 0.1108, 0.7734], ["O", 0.0723, 0.7035, 0.4968], ["Si", 0.6063, 0.2802, 0.7709], ["Si", 0.6504, 0.0358, 0.7416], ["Si", 0.003, 0.9987, 0.4955], ["O", 0.0111, 0.2278, 0.6895], ["O", 0.0887, 0.9276, 0.2376], ["O", 0.1638, 0.2305, 0.2407], ["N", 0.8265, 0.3463, 0.3892], ["O", 0.0435, 0.3931, 0.2233], ["O", 0.0946, 0.9465, 0.4624], ["O", 0.9153, 0.6951, 0.4231], ["Ta", 0.6482, 0.4433, 0.498], ["Si", 0.8648, 0.9461, 0.7589], ["O", 0.0399, 0.494, 0.5576], ["O", 0.3641, 0.5761, 0.2151], ["Ta", 0.207, 0.1548, 0.5895], ["O", 0.887, 0.2517, 0.605], ["O", 0.8994, 0.8425, 0.7901], ["H", 0.0919, 0.494, 0.2166], ["H", 0.4365, 0.6297, 0.1911], ["H", 0.6344, 0.3314, 0.2052], ["H", 0.749, 0.3196, 0.2407], ["H", 0.0855, 0.9575, 0.8075], ["H", 0.0534, 0.7003, 0.9271], ["H", 0.191, 0.1095, 0.7875], ["H", 0.4234, 0.3482, 0.8396]]}, "structure_after_r2scan": {"lattice_angstrom": [[10.97, 0.0, 0.0], [-5.485, 9.5, 0.0], [0.0, 0.0, 27.163]], "sites_fractional": [["W", 0.1753, 0.7368, 0.0648], ["S", 0.8423, 0.4049, 0.0067], ["S", 0.842, 0.4036, 0.1224], ["W", 0.3415, 0.0701, 0.0643], ["S", 0.0075, 0.7374, 0.0079], ["S", 0.0077, 0.738, 0.1227], ["W", 0.1751, 0.2372, 0.0638], ["S", 0.8422, 0.9041, 0.0064], ["S", 0.8411, 0.9041, 0.1223], ["W", 0.3414, 0.5697, 0.0639], ["S", 0.008, 0.2374, 0.0063], ["S", 0.0085, 0.2366, 0.1218], ["W", 0.508, 0.9047, 0.064], ["S", 0.175, 0.5706, 0.0066], ["S", 0.176, 0.5698, 0.1219], ["W", 0.5082, 0.404, 0.0638], ["S", 0.1748, 0.0699, 0.0064], ["S", 0.1759, 0.0721, 0.122], ["W", 0.6758, 0.7372, 0.064], ["S", 0.3416, 0.4037, 0.0059], ["S", 0.3413, 0.4028, 0.1215], ["W", 0.8414, 0.0704, 0.0641], ["S", 0.5086, 0.7375, 0.0063], ["S", 0.5093, 0.7383, 0.1209], ["W", 0.6755, 0.2376, 0.0641], ["S", 0.3403, 0.9029, 0.0064], ["S", 0.3419, 0.904, 0.1224], ["W", 0.8405, 0.5699, 0.0649], ["S", 0.5083, 0.2367, 0.0063], ["S", 0.5088, 0.2379, 0.1216], ["W", 0.0081, 0.905, 0.0647], ["S", 0.6757, 0.5705, 0.0063], ["S", 0.6732, 0.5699, 0.1222], ["W", 0.0088, 0.404, 0.0644], ["S", 0.6749, 0.0709, 0.0063], ["S", 0.6749, 0.0708, 0.1219], ["O", 0.7074, 0.4147, 0.789], ["Si", 0.4155, 0.5523, 0.2727], ["Si", 0.5301, 0.9259, 0.5145], ["O", 0.3099, 0.7918, 0.3301], ["O", 0.7589, 0.5974, 0.3433], ["Ta", 0.7324, 0.9024, 0.426], ["N", 0.6911, 0.8995, 0.7646], ["N", 0.7272, 0.909, 0.6019], ["O", 0.8238, 0.6131, 0.2413], ["O", 0.0527, 0.2436, 0.3903], ["Ta", 0.5013, 0.855, 0.3273], ["O", 0.318, 0.1538, 0.6555], ["O", 0.9833, 0.2334, 0.3017], ["O", 0.615, 0.8643, 0.4824], ["N", 0.6422, 0.5915, 0.8507], ["O", 0.1728, 0.7874, 0.4072], ["O", 0.1215, 0.1205, 0.5242], ["N", 0.6324, 0.5664, 0.5258], ["Ta", 0.7706, 0.6151, 0.8025], ["O", 0.3784, 0.1376, 0.2322], ["O", 0.8171, 0.4457, 0.6049], ["O", 0.5755, 0.9005, 0.3904], ["Ta", 0.4971, 0.1541, 0.2842], ["O", 0.5477, 0.1625, 0.4214], ["Ta", 0.2019, 0.0947, 0.2698], ["O", 0.829, 0.451, 0.5031], ["Si", 0.463, 0.4715, 0.6255], ["O", 0.7045, 0.7243, 0.4145], ["N", 0.6511, 0.4452, 0.4247], ["Si", 0.7775, 0.5437, 0.6406], ["O", 0.2567, 0.4489, 0.2963], ["Ta", 0.8622, 0.0791, 0.6424], ["Si", 0.6595, 0.3095, 0.3946], ["N", 0.8318, 0.7146, 0.6216], ["O", 0.3423, 0.344, 0.59], ["O", 0.1436, 0.3837, 0.764], ["Si", 0.2271, 0.548, 0.7819], ["O", 0.2359, 0.8168, 0.8293], ["O", 0.0993, 0.6658, 0.9082], ["O", 0.4795, 0.9298, 0.7605], ["O", 0.099, 0.5482, 0.3582], ["Ta", 0.0824, 0.6432, 0.6863], ["N", 0.6692, 0.3149, 0.2434], ["O", 0.1508, 0.5511, 0.8331], ["O", 0.4874, 0.2325, 0.5061], ["O", 0.0785, 0.0677, 0.3238], ["Si", 0.756, 0.6114, 0.4027], ["O", 0.8284, 0.0018, 0.3621], ["O", 0.4668, 0.9757, 0.6433], ["Si", 0.0642, 0.777, 0.45], ["O", 0.9086, 0.0254, 0.4554], ["O", 0.2945, 0.9809, 0.7238], ["Si", 0.9395, 0.4026, 0.605], ["N", 0.5111, 0.7084, 0.3019], ["Si", 0.959, 0.8658, 0.6521], ["O", 0.0521, 0.4599, 0.4624], ["O", 0.9563, 0.6409, 0.8264], ["Si", 0.0876, 0.2309, 0.7395], ["N", 0.6225, 0.6161, 0.7567], ["O", 0.2535, 0.9979, 0.5841], ["O", 0.6866, 0.1797, 0.7535], ["O", 0.6355, 0.101, 0.5102], ["O", 0.5491, 0.0175, 0.2843], ["Ta", 0.2852, 0.948, 0.651], ["N", 0.6927, 0.0211, 0.6793], ["Si", 0.9806, 0.1282, 0.346], ["O", 0.5151, 0.6339, 0.6093], ["O", 0.5, 0.7422, 0.6939], ["Ta", 0.6804, 0.4858, 0.2864], ["Ta", 0.0202, 0.7324, 0.2485], ["O", 0.3894, 0.3783, 0.8167], ["O", 0.0391, 0.4761, 0.6523], ["N", 0.0795, 0.823, 0.6704], ["Si", 0.1169, 0.3356, 0.2661], ["Si", 0.1023, 0.6642, 0.8482], ["Si", 0.156, 0.7148, 0.3549], ["N", 0.0274, 0.0283, 0.6212], ["O", 0.2486, 0.7473, 0.6486], ["O", 0.3333, 0.1047, 0.3215], ["Si", 0.511, 0.1126, 0.4793], ["O", 0.61, 0.3065, 0.3348], ["Si", 0.9987, 0.5239, 0.5066], ["Ta", 0.3437, 0.9681, 0.7868], ["O", 0.055, 0.7392, 0.3165], ["Ta", 0.7301, 0.7434, 0.5673], ["O", 0.2243, 0.2067, 0.7362], ["Ta", 0.5453, 0.8493, 0.6338], ["O", 0.405, 0.9418, 0.4835], ["O", 0.1766, 0.6342, 0.7437], ["N", 0.409, 0.6242, 0.7876], ["O", 0.4793, 0.1512, 0.8088], ["O", 0.8692, 0.5617, 0.6904], ["N", 0.8765, 0.8507, 0.5262], ["O", 0.121, 0.668, 0.222], ["O", 0.607, 0.4597, 0.633], ["Si", 0.5064, 0.5451, 0.809], ["N", 0.5128, 0.4682, 0.2726], ["O", 0.4747, 0.843, 0.5647], ["Si", 0.3644, 0.2667, 0.7015], ["O", 0.1828, 0.021, 0.809], ["Si", 0.5547, 0.7256, 0.7479], ["O", 0.8805, 0.9118, 0.6962], ["O", 0.5024, 0.2737, 0.7259], ["O", 0.39, 0.4164, 0.6802], ["Ta", 0.0045, 0.387, 0.3991], ["O", 0.9731, 0.0945, 0.7718], ["O", 0.0728, 0.6921, 0.4974], ["Si", 0.6011, 0.262, 0.7688], ["Si", 0.6432, 0.0164, 0.7397], ["Si", 0.0003, 0.9843, 0.4944], ["O", 0.0078, 0.2124, 0.6879], ["O", 0.0925, 0.9279, 0.235], ["O", 0.1688, 0.2303, 0.2412], ["N", 0.8183, 0.3228, 0.391], ["O", 0.0513, 0.3976, 0.2277], ["O", 0.0903, 0.9314, 0.4607], ["O", 0.9119, 0.6765, 0.4243], ["Ta", 0.6456, 0.4245, 0.4987], ["Si", 0.8594, 0.93, 0.7569], ["O", 0.0388, 0.4794, 0.5572], ["O", 0.3707, 0.5719, 0.2173], ["Ta", 0.205, 0.1387, 0.5882], ["O", 0.8837, 0.2354, 0.6035], ["O", 0.8959, 0.8264, 0.7872], ["H", 0.1018, 0.4977, 0.2192], ["H", 0.441, 0.6415, 0.1958], ["H", 0.6483, 0.3206, 0.2071], ["H", 0.7593, 0.3089, 0.2449], ["H", 0.0833, 0.9457, 0.8061], ["H", 0.0305, 0.6865, 0.9216], ["H", 0.1921, 0.0987, 0.7883], ["H", 0.4219, 0.329, 0.8374]]}, "definitions": "The barrier for holes is the channel's valence edge less the insulator's, and that for electrons is the insulator's conduction edge less the channel's. By our own rule, the glass's valence edge passes over one filled level for every 20 anions, which in oxides usually puts it 0.2 to 0.7 eV under the highest, and with nitrogen can put it further. Its conduction edge passes over up to as many empty levels that are spread over fewer than ten atoms.", "run_times": ["r²SCAN and HSE06 on the channel in our DFT code, 2 runs (3 to 12 atoms): 22 to 28 s each on 16 vCPUs (AMD EPYC, Intel Xeon).", "melt, quench and vibrations of the glass with PET-MAD, 6 runs (105 atoms): 845 to 952 s each on 4 vCPUs (Intel Xeon).", "r²SCAN relaxation of the glass in our DFT code, 6 runs (105 atoms): 141 to 367 s each on 16 vCPUs (AMD EPYC, Intel Xeon).", "levels of the glass in our DFT code, once with HSE06 and twice with dielectric-dependent PBE0, 6 runs (105 atoms): 187 to 433 s each on 16 vCPUs (AMD EPYC, Intel Xeon).", "melt and quench of the film with PET-MAD, 16 runs (132 atoms): 909 to 2,405 s each on 4 vCPUs (AMD EPYC, Intel Xeon).", "relaxation of the sheet on the film with PET-MAD and D3, 16 runs (168 atoms): 237 to 1,228 s each on 4 vCPUs (AMD EPYC, Intel Xeon).", "r²SCAN+rVV10 relaxation of the stack in our DFT code, 16 runs (168 atoms): 63 to 163 s each on 16 vCPUs (AMD EPYC, Intel Xeon)."]}